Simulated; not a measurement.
{"formula": "SrTe2F10", "space_group": "C2/c", "property": "one free layer's structure and bands, and the energy to peel it off the crystal", "method": {"name": "r²SCAN+rVV10, with HSE06 for the gap that is marked so", "program": "dft", "known_error": "In our tests its exfoliation energies lay within the wide scatter of measurements for three crystals and 35% under the one measurement for a fourth, the gaps of 11 monolayers were on average a fifth narrower than tunnelling spectra give on a substrate (which itself narrows them), and the ionisation energies of three dichalcogenides were within 0.15 eV of the usual values on a substrate, so that with the narrow gaps their affinities came out 0.4 to 0.6 eV too large, while wide-gap BN's ionisation energy was 1.5 eV too small. Those tests were all without HSE06."}, "notes": ["X lies along the layer's a, and Y along its b.", "The layer's other figures leave out spin–orbit coupling.", "The shortest contact between the crystal's layers is Te–F.", "The layer was relaxed with about 14 Å of vacuum between its images, keeping its symmetry, and wasn't tested for distortions or unstable vibrations. Its cell is converged to about 0.3% by its stress, with any steps made between relaxations in fixed cells.", "The space group and the ground state are the bulk crystal's, as are the sizes of the errors in the later notes, though their warnings about the method hold for the layer too.", "The remaining notes are on the crystal's structure and ground state.", "The gap of a halide in r²SCAN+rVV10 is typically 25 to 35% too narrow, by our tests."], "caution": "Some of these results are doubtful; see the notes after them.", "values": {"exfoliation_energy_meV_per_Å2": 28.4, "exfoliation_energy_meV_per_atom": 49, "layer_band_gap_eV": 6.05, "layer_gap_is_direct": false, "layer_least_direct_gap_eV": 6.17, "layer_valence_top_at": "X", "layer_conduction_bottom_at": "Γ", "layer_band_gap_hse06_eV": 6.93, "layer_band_gap_with_spin_orbit_eV": 5.96, "layer_ionisation_energy_eV": 7.88, "layer_electron_affinity_eV": 1.83, "layer_magnetic_order": "none", "layer_thickness_between_outermost_nuclei_Å": 6.5, "layer_strain_when_freed_percent": {"least": -0.5, "greatest": -0.4}, "layer_spacing_in_the_crystal_Å": 7.91, "shortest_contact_between_layers_Å": 2.82}, "structure": {"free_layer": {"layer_group_in_its_standard_setting": "p2/b11", "cell": {"a": 4.618, "b": 9.722, "gamma": 90.0}, "columns": ["element", "x", "y", "height_Å"], "atoms": [["Sr", 0.0446, 0.25, 0.0], ["Sr", 0.9554, 0.75, 0.0], ["Te", 0.4495, 0.4627, -2.49], ["Te", 0.5505, 0.9627, -2.49], ["Te", 0.4495, 0.0373, 2.49], ["Te", 0.5505, 0.5373, 2.49], ["F", 0.2522, 0.6179, -3.248], ["F", 0.7478, 0.1179, -3.248], ["F", 0.0876, 0.3533, -2.529], ["F", 0.9124, 0.8533, -2.529], ["F", 0.2715, 0.0904, -1.701], ["F", 0.7285, 0.5904, -1.701], ["F", 0.4323, 0.8224, -1.092], ["F", 0.5677, 0.3224, -1.092], ["F", 0.2464, 0.521, -0.912], ["F", 0.7536, 0.021, -0.912], ["F", 0.2464, 0.979, 0.912], ["F", 0.7536, 0.479, 0.912], ["F", 0.4323, 0.6776, 1.092], ["F", 0.5677, 0.1776, 1.092], ["F", 0.2715, 0.4096, 1.701], ["F", 0.7285, 0.9096, 1.701], ["F", 0.0876, 0.1467, 2.529], ["F", 0.9124, 0.6467, 2.529], ["F", 0.2522, 0.8821, 3.248], ["F", 0.7478, 0.3821, 3.248]], "relaxed_in": "r²SCAN+rVV10"}, "bulk_crystal": {"cell": {"a": 16.938, "b": 4.642, "c": 9.758, "beta": 110.91}, "sites": [["Sr", "4e", 0, 0.0509, 0.25], ["Te", "8f", 0.1578, 0.4648, 0.5598], ["F", "8f", 0.0587, 0.251, 0.5502], ["F", "8f", 0.0692, 0.4181, 0.8636], ["F", "8f", 0.1055, 0.2657, 0.1567], ["F", "8f", 0.1653, 0.1006, 0.4532], ["F", "8f", 0.2019, 0.2629, 0.7459]], "relaxed_in": "r²SCAN+rVV10", "starting_structure": "a calculated one from the Open Quantum Materials Database"}}, "ground_state": {"method": "r²SCAN+rVV10", "program": "dft", "energy_above_hull_meV_per_atom": 0, "magnetic_order": "none"}, "notes_on_the_results": {"notes": ["Where the edges lie is less sure than the gap, since other valleys may come close.", "In HSE06, by the DFT code, at the same positions and without spin–orbit coupling, the layer's gap is 6.93 eV, indirect by 0.14 eV. The crystal's gap in HSE06 is 6.56 eV.", "In the DFT code's r²SCAN+rVV10, the layer's gap is 5.96 eV with spin–orbit coupling and 6.05 eV without."]}, "run_times": {"this_property": ["r²SCAN+rVV10 single point, 15 runs (26 atoms): from 8 s (15 k-points, cell with vacuum) to 14 s (60 k-points) on 16 vCPUs, summing to 2.9 min.", "r²SCAN+rVV10 single point (26 atoms, 8 k-points, cell with vacuum): 23 s on 4 vCPUs (AMD EPYC).", "r²SCAN+rVV10 relaxation in a fixed cell, 4 runs (26 atoms, 15 k-points, cell with vacuum): from 15 s to 18 s (both of those: 6 steps) on 16 vCPUs (AMD EPYC), summing to 65 s.", "r²SCAN+rVV10 single point with band energies, 4 runs (26 atoms, 15 k-points, cell with vacuum): from 19 s (bands at 22 k-points) to 28 s (bands at 40 k-points) on 16 vCPUs (AMD EPYC), summing to 97 s.", "HSE06 single point with band energies (26 atoms, 8 k-points, bands at 2 k-points, cell with vacuum): 36 s on 32 vCPUs (AMD EPYC).", "HSE06 single point with band energies (26 atoms, 16 k-points, bands at 4 k-points): 26 s on 16 vCPUs (AMD EPYC).", "r²SCAN+rVV10+SOC single point with band energies (26 atoms, 8 k-points, bands at 14 k-points, cell with vacuum): 48 s on 16 vCPUs (AMD EPYC).", "Together these used 2.2 vCPU-hours."]}}